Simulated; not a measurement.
{"step": "SiF3I* → SiF3* + I*", "face": "HfSi(210)", "about": "Part of a network of reactions for the thermal atomic layer deposition of HfSi on itself. The slab was cut from the crystal at rev-vdW-DF2's lattice (a = 6.878, b = 3.778, c = 5.234 Å), and is 6.0 Å thick, with its lowest 42% of atoms held and Si outermost. In rev-vdW-DF2 it had the lowest surface energy of 39 endings of 9 low-index faces that aren't polar, each in its smallest cell, at chemical potentials midway between those of the film's equilibria with its two neighbouring solids. In rev-vdW-DF2's tests of this slab with Cl, CO and an adatom, a finer k-mesh than the energies' moved an energy of adsorption by up to 0.004 eV (0.2%), a wider cell (where the site was the same) by 0.009 eV (0.5%), and more held layers by 0.07 eV (4.1%), where the percentages are of those energies' mean size.", "method": "Plane-wave PAW DFT in our DFT code. rev-vdW-DF2 made the structures and vibrations, from starts that learned potentials proposed, and r²SCAN+rVV10, optB88-vdW and RPBE are single points on those structures. optB88-vdW is close kin to rev-vdW-DF2, so their agreement shows little, and RPBE has no dispersion, so it binds large fragments too weakly. A star marks what is adsorbed. Each fragment is alone in its cell on a clean face, where a film that grows is crowded and rough. Energies are electronic, with no zero-point energy unless they say so. The slab is Hf24Si24, with its lowest 20 atoms held, in a cell of 1.07 nm² by 25 Å, with a dipole correction. Its k-mesh is 2×2 shifted for structures and 3×3 for energies, which are extrapolated from a Gaussian smearing of 0.2 eV. Each energy had a search for lower electronic states. rev-vdW-DF2's also tested for a magnet, and the other methods have spin only where it found one. Wavenumbers are with the slab held still, so by the reduced mass the stretch of a bond to one of its atoms is too low, by up to about half where that atom is much the lighter. Reactants and products are each at their lowest found, and apart, from runs that aren't among those timed here. For a metal complex that any cycle doses, a whole silane, H2, O2, O3 and N2O, that is only among the forms in which it lands from the gas. Free molecules and solids were relaxed in rev-vdW-DF2 too, in cells and meshes of their own, and each method has one cutoff for them and the slab. Atoms count as bonded within 1.22 times the sum of their covalent radii plus 0.1 Å, and hollows of different stacking aren't told apart.", "search": "The learned potential PET-MAD began 18 scans and 40 guesses with the bonds half made, and refined the lowest, which it also tried at 24 other places. Another learned potential climbed from 32 copies of the lowest tops. DFT tried 4 of the lowest paths, and a lower one may exist. Moves between sites and conformers are taken to be faster than the step. One calculator jumped between all these structures, which is the likely cause of any warning on its trajectory's energy.", "known_errors": ["Against 15 barriers of small molecules on Ru, Rh, Ir and NiAl, derived from measurements (three are those of functionals that match molecular beams, one of them RPBE), the mean absolute error was 0.41 eV (46% of the mean size) in rev-vdW-DF2, 0.50 (55%) in r²SCAN+rVV10, 0.35 (39%) in optB88-vdW and 0.16 (18%) in RPBE. On average rev-vdW-DF2 put the 7 from the gas 0.56 eV (77%) too low, the 5 splittings on the surface 0.29 eV (31%) too low and the 3 recombinations 0.28 eV (22%) too high. In rev-vdW-DF2, 29 differences between them of over 0.2 eV (0.87 on average) were 58% off, and 86% had the right sign. So rev-vdW-DF2 missed our pass mark (0.2 eV and 25%, with differences under 50% off and 85% right in sign). RPBE met it. Trends between faces are barely tested. No measured case had a halogen, a precursor or a large ligand, or was on Mo or a silicide.", "A random 162 steps were searched again on PET-MAD alone, about three times as hard and from another seed. In rev-vdW-DF2 its top was over 0.1 eV lower (about 14% of a typical barrier) in 24, and that much higher in 11. Only 10 of the lower ones were converged saddles that lead to the products, and those were at most 0.5 eV lower.", "As a test of the program alone, VASP made r²SCAN+rVV10 single points on the same structures for 1099 steps of smaller fragments without spin. Its barriers differed from our DFT code's by a mean 0.004 eV (0.6% of their mean size), and by at most 0.03."], "outcome": "The top is a saddle that was converged on DFT's forces, with a negative curvature along its mode. DFT relaxations from its two sides gave the structures before and after it. Those could stop at 0.05 eV/Å, so either may be a shelf and no true minimum.", "top_above_the_reactants_eV": {"rev-vdW-DF2": 0.16, "r²SCAN+rVV10": 0.16, "optB88-vdW": 0.16, "RPBE": 0.37, "range": "0.21 eV, 99% of their mean size (0.00 eV without RPBE)"}, "top_above_the_free_molecule_eV": {"rev-vdW-DF2": -0.54, "r²SCAN+rVV10": -0.59, "optB88-vdW": -0.61, "RPBE": 0.3, "range": "0.91 eV, 178% of their mean size (0.07 eV without RPBE)", "signs": "differ, but only by RPBE's"}, "reaction_energy_eV": {"rev-vdW-DF2": -1.46, "r²SCAN+rVV10": -1.43, "optB88-vdW": -1.49, "RPBE": -1.12, "range": "0.37 eV, 27% of their mean size (0.06 eV without RPBE)", "signs": "agree"}, "rates": {"about": "By transition-state theory, at kT/h over the highest in free energy of the top and the two sides, with no tunnelling, diffusion or count of equivalent paths. Where two fragments meet, a constant is per site, and is to be multiplied by both coverages. The adsorbate's atoms vibrate harmonically on a rigid slab, with imaginary modes and those under 50 cm⁻¹ raised to that, which understates the entropy of what is loosely bound.", "°C": [200, 300, 400], "forward": {"rev-vdW-DF2_zero_point_change_to_the_top_eV": -0.02, "rev-vdW-DF2_prefactor_over_the_top_at_300_°C_per_s": "1.3e+12", "log10_rate_constant_per_s": {"rev-vdW-DF2": [10.6, 10.9, 11.1], "r²SCAN+rVV10": [10.6, 10.9, 11.1], "optB88-vdW": [10.6, 10.8, 11.0], "RPBE": [8.4, 9.0, 9.5], "range": [2.2, 1.9, 1.6], "range_without_RPBE": [0.0, 0.1, 0.1]}}, "backward": {"rev-vdW-DF2_zero_point_change_to_the_top_eV": 0.02, "rev-vdW-DF2_prefactor_over_the_top_at_300_°C_per_s": "6.1e+12", "log10_rate_constant_per_s": {"rev-vdW-DF2": [-4.6, -1.5, 0.6], "r²SCAN+rVV10": [-4.4, -1.4, 0.7], "optB88-vdW": [-5.0, -1.9, 0.3], "RPBE": [-3.2, -0.4, 1.5], "range": [1.8, 1.5, 1.2], "range_without_RPBE": [0.6, 0.5, 0.4]}}, "from_the_gas": {"about": "Of an ideal gas that is trapped at every collision, and then either leaves or takes this step, on 15 sites a nm².", "collisions_per_site_and_s_at_10_Pa": [5500.0, 5000.0, 4600.0], "log10_chance_per_collision": {"rev-vdW-DF2": [0.0, -0.1, -0.3], "r²SCAN+rVV10": [0.0, -0.1, -0.2], "optB88-vdW": [0.0, 0.0, -0.1], "RPBE": [-7.7, -7.0, -6.4], "range": [7.7, 7.0, 6.3], "range_without_RPBE": [0.0, 0.1, 0.2]}}}, "in_rev-vdW-DF2": {"apart": {"SiF3I*": "I to 1 Hf", "SiF3*": "F to 1 Hf (×2); Si to 2 Hf", "I*": "I to 1 Hf"}, "along_the_path": {"before": {"eV_against_the_top_on_the_structures_mesh": -0.15, "parting_Si2–I5_Å": 2.46, "bonded": "I to 1 Hf"}, "top": {"eV_against_the_top_on_the_structures_mesh": 0.0, "parting_Si2–I5_Å": 2.52, "bonded": "F to 1 Hf; I to 1 Hf"}, "after": {"eV_against_the_top_on_the_structures_mesh": -0.81, "parting_Si2–I5_Å": 3.74, "bonded": "Si to 1 Hf and 1 Si; F to 1 Hf; I to 1 Hf"}}, "at_the_top": {"bonds_to_the_slab_Å": {"F4–Hf(s)": [2.66], "I5–Hf(s)": [3.0]}, "own_bonds_Å": {"F1–Si2": 1.6, "Si2–F3": 1.6, "Si2–F4": 1.62, "Si2–I5": 2.52}, "bader_charge_e": -0.27, "bader_charges_e": {"F1": -0.84, "Si2": 2.73, "F3": -0.86, "F4": -0.9, "I5": -0.41}, "work_function_eV": {"clean": 4.4, "with_it": 4.56}, "d_band_centre_of_the_bonded_atoms_when_clean_eV": 1.42, "largest_move_of_a_slab_atom_Å": 0.06, "wavenumbers_cm-1": "73i 29 35 43 76 84 128 151 187 241 342 412 729 839 887", "structure_Å": "F1 0.00 0.00 4.14; Si2 -0.10 0.64 2.68; F3 0.82 1.94 2.86; F4 0.59 -0.55 1.82; I5 -2.61 0.75 2.62; Hf(s) 0.53 -0.67 -0.83; Hf(s) -2.51 0.71 -0.38"}}, "notes": ["SiF3I* is taken as it lands from the gas, with no full bond from its Si to the slab. A form with one may be much lower, and may be the one in which it lands on another face."], "run_times": ["a search for a fragment's poses with the learned potential PET-MAD (53 atoms): 468 s on 16 vCPUs (Intel Xeon).", "a search for a step's saddles with the learned potential PET-MAD (53 atoms): 438 s on 16 vCPUs (Intel Xeon).", "rev-vdW-DF2 search for a saddle and its ends in our DFT code, with the learned potential PET-MAD choosing the steps, 2 runs (53 atoms): 253 to 1,552 s each on 16 vCPUs (AMD EPYC, Intel Xeon).", "rev-vdW-DF2 relaxation of a slab in our DFT code (48 atoms): 69 s on 16 vCPUs (Intel Xeon).", "rev-vdW-DF2 single point on a slab in our DFT code, with a search for lower electronic states, 3 runs (48 to 53 atoms): 46 to 207 s each on 16 vCPUs (AMD EPYC).", "r²SCAN+rVV10 single point on a slab in our DFT code, with a search for lower electronic states, 2 runs (48 to 53 atoms): 94 to 297 s each on 16 vCPUs (AMD EPYC, Intel Xeon).", "optB88-vdW single point on a slab in our DFT code, with a search for lower electronic states, 2 runs (48 to 53 atoms): 47 to 55 s each on 16 vCPUs (Intel Xeon).", "RPBE single point on a slab in our DFT code, with a search for lower electronic states, 2 runs (48 to 53 atoms): 33 to 36 s each on 16 vCPUs (AMD EPYC).", "searches for saddles and their ends with a learned potential, and not DFT (53 atoms): 28 s on one shared H100.", "rev-vdW-DF2 force constants of an adsorbate by finite differences in our DFT code (53 atoms): 1,076 s on 16 vCPUs (Intel Xeon)."]}